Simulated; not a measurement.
{"formula": "Cs2CrIF6", "space_group": "I4/mmm", "property": "Bader charges", "method": {"name": "r²SCAN+U (U = 1 eV on Cr), with Bader's analysis of the density", "program": "our DFT code", "known_error": "In our tests on over 100 crystals, our DFT code's and VASP's mean charges of an element differed by 0.01 e in the median, and by about 0.3 e at most, in perchlorates, where our DFT code's match a calculation with all the electrons."}, "notes": ["Sites are numbered by element in the order of the structure's list, and are given only where an element's atoms differ by 0.05 e or more.", "A Bader charge is not an oxidation state: in a salt it's usually smaller, and in an alloy it also counts how the atoms share the space.", "Our own script averages the atoms' charges, and gives any maximum of the density on a bond between two like atoms of a non-metal or metalloid to those atoms.", "The values leave out spin–orbit coupling.", "The remaining notes are on the crystal's structure and ground state.", "In our tests on five chlorides and bromides, the gap in r²SCAN with a U was up to 1.5 eV too narrow. We have tested no fluoride, whose gap may be several eV too narrow.", "r²SCAN+U can choose the wrong magnetic order, or give one to a crystal that really has none."], "caution": "The crystal's structure or ground state is in some doubt; see the notes after the results.", "values": {"mean_charges_e": {"Cs": 0.92, "Cr": 2.05, "I": 0.71, "F": -0.77}, "charges_of_unlike_sites_e": {"F1": -0.73, "F2": -0.79}, "mean_basin_volumes_Å3": {"Cs": 37.3, "Cr": 7.5, "I": 34.7, "F": 15.9}}, "structure": {"cell": {"a": 7.197, "c": 8.18}, "sites": [["Cs", "4d", 0, 0.5, 0.25], ["Cr", "2a", 0, 0, 0], ["I", "2b", 0, 0, 0.5], ["F", "4e", 0, 0, 0.242], ["F", "8h", 0.1852, 0.1852, 0]], "relaxed_in": "r²SCAN+U (U = 1 eV on Cr)", "starting_structure": "a calculated one from the Alexandria database"}, "ground_state": {"method": "r²SCAN+U", "program": "our DFT code", "energy_above_hull_meV_per_atom": 119, "magnetic_order": "ferromagnetic", "kind_of_order_is_decided_in_this_method": false}, "notes_on_the_results": {"notes": ["The remaining notes are on the crystal's structure and ground state.", "The magnetic order is undecided, since the lowest states are too close to rank with confidence.", "The gap depends on the order: in r²SCAN+U and on the same k-points, another state, with opposed spins and no net moment, has a gap that is 0.18 eV wider."]}, "run_times": {"this_property": ["Our DFT code, r²SCAN+U single point with Bader charges (10 atoms, 6×6×6 k-mesh, spin-polarised): 58 s on 4 vCPUs (Intel Xeon)."]}}